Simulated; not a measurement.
{"formula": "Y2NiGa7", "space_group": "P4mm", "property": "optical response and colour of a metal", "method": {"name": "r²SCAN", "program": "dft", "known_error": "In our tests on 21 metals, its reflectance near 633 nm missed the measured one by 4 percentage points in the median, but by 19 to 28 in copper, TiN and AuAl₂, and in an earlier test by 38 in VN."}, "notes": ["The spectrum is that of independent particles, without local fields or spin–orbit coupling. The free electrons' damping isn't calculated, but taken as 0.1 eV. The transitions between bands are smeared by 0.1 eV, and their lifetimes, which would smooth peaks and dips, are left out.", "A reflectance is a flat surface's at normal incidence, and the colour is that of its mirror reflection in daylight. They and ε are means over polarisations. The film is free-standing and has that mean ε, and the sunlight is AM1.5G. The sphere is far smaller than the wavelength, and a value for a range is a mean over photon energy.", "The lowest plasmon is taken as the first energy at which ε₁ rises through zero with an ε₂ under 2, or under 5 if that zero is sharp. The strongest peak of energy loss can lie far higher. Over 8 eV ε₁ often grazes zero, so the plasmon can be many eV wide, and another zero could have counted. Its energy hasn't been tested against measurement."], "values": {"unscreened_plasma_energy_of_free_electrons_eV": 3.5, "least_unscreened_plasma_energy_over_polarisations_eV": 2.48, "polarisation_of_plasmon_and_onset": "across c", "lowest_plasmon_eV": 14.25, "interband_onset_eV": null, "reflectance_percent": {"450 nm": 60, "550 nm": 62, "633 nm": 62, "650 nm": 63}, "permittivity_at_633_nm": {"ε1": -3.5, "ε2": 31}, "interband_ε2": {"0.5 eV": 77, "0.75 eV": 65, "1 eV": 43, "1.25 eV": 42, "1.5 eV": 36, "2 eV": 30, "3 eV": 17, "5 eV": 8.7}, "plasmonic_quality_−ε1/ε2_at_633_nm": 0.11, "colour_CIELAB": {"L*": 83, "a*": 0, "b*": 2, "C*": 2}, "sunlight_absorbed_by_an_opaque_piece_percent": 36, "daylight_through_a_10_nm_film_percent": 15, "width_of_hyperbolic_range_eV": 0.0, "absorption_of_a_small_sphere_in_water_um2_per_um3": {"400 to 700 nm": 11, "700 to 1350 nm": 3.7}, "mean_interband_ε2_from_800_to_2500_nm": 50}, "structure": {"cell": {"a": 4.168, "c": 10.443}, "sites": [["Y", "1a", 0, 0, 0], ["Y", "1b", 0.5, 0.5, 0.4773], ["Ni", "1a", 0, 0, 0.3471], ["Ga", "1a", 0, 0, 0.5655], ["Ga", "1b", 0.5, 0.5, 0.0905], ["Ga", "1b", 0.5, 0.5, 0.8606], ["Ga", "2c", 0.5, 0, 0.2425], ["Ga", "2c", 0.5, 0, 0.7205]], "relaxed_in": "r²SCAN", "starting_structure": "a guess, made by putting other elements into another crystal's structure, and relaxing or resizing it with learned potentials"}, "ground_state": {"method": "r²SCAN", "program": "dft", "energy_above_hull_meV_per_atom": 47, "magnetic_order": "none"}, "notes_on_the_results": {"notes": ["The free electrons' plasma energy is 3.50 eV (3.9 across c and 2.5 along c). The plasmon is given for light polarised across c, where the crystal conducts best. With the transitions between bands, the lowest plasmon lies at 14.25 eV, where that polarisation's ε₁ rises through zero and ε₂, with the free electrons' part, is 0.22.", "For light polarised across c, the ε₂ of the transitions between bands is already over 1 at 0.3 eV, the lowest energy that is looked at, so no onset is given. A clear window, in which it stays under 1 just above the plasmon, is looked for only where the plasmon lies under 5 eV.", "The absorption of a small sphere of it in water has no strong, clear peak between 0.5 and 5 eV, but rises to 55 μm² per μm³ by 5 eV. The sphere's plasmon needs ε₁ near −3.5 and a small ε₂.", "From 0.46 eV to 1.86 eV, ε₁ is negative for one polarisation and positive for another. But to count as hyperbolic it has to be larger in size than ε₂ in both, and no such range is 0.05 eV wide. Within that stretch it comes nearest at 0.94 eV, where ε is −13 + 47i across c and 13 + 45i along c."]}, "run_times": {"this_property": ["r²SCAN single point with independent-particle optics (10 atoms, 384 k-points, 192-point k-mesh for the optics, 135 bands, k·p interpolation between the k-points): 77 s on 4 vCPUs (AMD EPYC)."]}}